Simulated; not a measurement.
{"formula": "C6H5K2NaO7", "space_group": "P-1", "property": "point defect", "of": {"defect": "S on O's site", "site": ["O", "2i", 0.4071, 0.0912, 0.2023]}, "method": {"name": "HSE06 supercell at one k-point, with the atoms held where r²SCAN+rVV10 left them after a search in PBEsol, and corrected for its size", "program": "VASP 6.6.1, with our DFT code for the band gap and the permittivities, and pydefect 0.10.1 for the correction"}, "notes": ["An electron that might trap itself beside it wasn't sought. Only the nearest neighbours are listed, so longer bonds may be left out.", "The remaining notes are on the crystal's structure and ground state.", "The gap in r²SCAN+rVV10 is typically 20 to 30% too narrow, by our tests."], "caution": "Some of these results are doubtful; see the notes after them.", "values": {"host_band_gap_eV": 6.24, "stable_charges": null, "transition_levels": [{"charges": "+2/+1", "above_valence_band_eV": 0.5, "below_conduction_band_eV": 5.74}, {"charges": "+1/0", "above_valence_band_eV": 0.98, "below_conduction_band_eV": 5.26}, {"charges": "0/-1", "above_valence_band_eV": null, "below_conduction_band_eV": null}]}, "structure": {"cell": {"a": 5.444, "b": 7.608, "c": 11.073, "alpha": 82.37, "beta": 88.73, "gamma": 83.83}, "sites": [["K", "2i", 0.2363, 0.4572, 0.1369], ["K", "2i", 0.2511, 0.635, 0.4129], ["Na", "2i", 0.2481, 0.1289, 0.4038], ["H", "2i", 0.0084, 0.8225, 0.8172], ["H", "2i", 0.0419, 0.1187, 0.8671], ["H", "2i", 0.2643, 0.0016, 0.9697], ["H", "2i", 0.2761, 0.7025, 0.8853], ["H", "2i", 0.3482, -0.0253, 0.192], ["C", "2i", 0.2041, 0.7845, 0.8023], ["C", "2i", 0.2392, 0.0775, 0.8785], ["C", "2i", 0.2374, 0.6733, 0.6962], ["C", "2i", 0.2709, 0.0563, 0.656], ["C", "2i", 0.3333, 0.9546, 0.7839], ["C", "2i", 0.3759, 0.2429, 0.8767], ["O", "2i", 0.0493, 0.0673, 0.6227], ["O", "2i", 0.0462, 0.6206, 0.6553], ["O", "2i", 0.2623, 0.3783, 0.9138], ["O", "2i", 0.3999, 0.7667, 0.1588], ["O", "2i", 0.4071, 0.0912, 0.2023], ["O", "2i", 0.4415, 0.1222, 0.5933], ["O", "2i", 0.452, 0.6426, 0.654]], "relaxed_in": "r²SCAN+rVV10", "starting_structure": "a measured one from the Crystallography Open Database"}, "ground_state": {"method": "r²SCAN+rVV10", "program": "our DFT code", "energy_above_hull_meV_per_atom": 104, "magnetic_order": "none"}, "notes_on_the_results": {"notes": ["Charges from +2 to −2 were calculated, in a supercell of 126 atoms whose images lie 9.8 Å apart. There, at one mean-value k-point, away from Γ, VASP relaxed 20 defect structures with PBEsol, and then, with r²SCAN+rVV10, the best at each charge that the defect held. A relaxation stops, often at its first step in the second functional, once it is predicted to gain under 4 meV more in the first or 8 meV in the second, and that gain is counted. One that runs out of steps may have up to 50 meV left. The size correction (after Kumagai and Oba) uses a static permittivity of 4.3 to 5.7 by axis. Of three sites it is on the one that is lowest at a charge of 0, by 0.09 and 0.10 eV in PBEsol. Its other charges were started only there, and on another site its levels may differ. Of the seven sites that O has, only three were calculated.", "VASP then ran HSE06 on five of the defect's structures and on the perfect cell, with the atoms held. Those are the states that were stable in r²SCAN or might become so, and the hybrid hasn't tested any other charge. The valence-band top is the perfect cell's highest level, moved by r²SCAN's step from its k-point to the true top, and the gap of 6.2 eV is HSE06's by our DFT code.", "The study in r²SCAN has these doubts. At a charge of −1, but for the move of the conduction-band bottom to HSE06's, electrons are bound hardly more deeply than in the perfect crystal, if at all, and may lie on the host. So that charge isn't counted. Whether a charge more negative than 0 is stable isn't known, since that turns on an energy that this method can't give. The hybrid ran only on its structures, so a level beside a charge of −1 isn't settled here either.", "As the Fermi level rises through the gap, the defect's charge seems to go from +2 to +1, then 0, then −1. (+2/+1) lies 0.50 eV above the valence-band top and 5.74 eV below the conduction-band bottom. (+1/0) lies 0.98 eV above the valence-band top and 5.26 eV below the conduction-band bottom. (0/−1) isn't settled, and came out 5.69 eV above the valence-band top and 0.55 eV below the conduction-band bottom.", "Counting from the valence-band top, the study from r²SCAN+rVV10's energies, in the same gap, has (+2/+1) at 0.22 eV; (+1/0) at 1.04 eV; (0/−1) at 5.51 eV. Not all of that study's levels are settled.", "At a charge of 0, it has 1 H at 1.38 Å, where O had 1 H at 0.99 Å, and lies 0.3 Å off the site. At a charge of −1, with one unpaired electron and 79% of the atoms' spin on one C and one O, it has 1 C at 1.80 Å and 2 H at 1.83 to 2.16 Å, where O had 2 H at 0.99 to 2.29 Å and 1 C at 1.43 Å, and lies 0.4 Å off the site, and one H atom has moved 1.0 Å away from the defect's site. At a charge of +1, with one unpaired electron and 68% of the atoms' spin on one S, it has 1 H at 1.79 Å and 1 C at 1.79 Å, where O had 1 H at 0.99 Å and 1 C at 1.43 Å, and lies 0.3 Å off the site, and one H atom has moved 1.1 Å away from the defect's site. At a charge of +2, it has 1 O at 1.76 Å, 1 C at 1.85 Å and 1 H at 1.89 Å, where O had 1 H at 0.99 Å and 1 C at 1.43 Å, and lies 0.5 Å off the site, and one H atom has moved 1.2 Å away from the defect's site.", "At a charge of +2, HSE06 leaves a force of 1.0 eV/Å, net of any in the perfect cell, on an atom, so that state might gain up to some tenths of an eV by relaxing.", "In the study in r²SCAN, the last hole at a charge of +2 and +1 is bound hardly more deeply, if at all, than one that traps itself in the perfect crystal, which gains 1.06 eV with its self-interaction avoided. So it may belong or pass to the host, and those charges may not be stable. HSE06 often makes so wide a gap too narrow, by a few tenths of an eV or, in the widest, by over 2 eV, so levels may lie further from one edge or both than is given, and one just inside the true gap may be missed."], "on_the_method": {"known_error": "This sort of defect wasn't checked systematically, but donors' levels deeper than 0.1 eV were 0.3 eV from measured ones on average, and anion vacancies' 0.5 eV."}}, "run_times": {"this_property": ["Our DFT code, r²SCAN single point, 2 runs (42 atoms): 9 s (24 k-points) and 18 s (100 k-points) on 16 vCPUs (AMD EPYC).", "Our DFT code, r²SCAN single point with band energies, 2 runs (42 atoms, 24 k-points): 18 s (bands at 67 k-points) and 22 s (bands at 110 k-points) on 16 vCPUs (AMD EPYC).", "Our DFT code, HSE06 single point with band energies (42 atoms, 18 k-points, bands at 4 k-points): 4.5 min on 16 vCPUs (Intel Xeon).", "Our DFT code, r²SCAN single point with band energies (42 atoms, 50 k-points, bands at 4 k-points): 30 s on 16 vCPUs (Intel Xeon).", "Our DFT code, r²SCAN DFPT Γ-point phonons, permittivity and Born charges with their ground state (42 atoms, 24 k-points, further k-points of its own for the field's response): 4.9 min on 16 vCPUs (Intel Xeon).", "pydefect, finite-size charge corrections, 21 runs: 2 to 4 s each on 4 vCPUs, summing to 54 s.", "Its runs, timed or not, include those on the perfect crystal, and the semilocal search for the defect's structures."]}}